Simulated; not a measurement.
{"formula": "LiNiO2", "space_group": "C2/m", "property": "electric field gradients and quadrupole couplings", "method": {"name": "r²SCAN+U (U = 2.4 eV on Ni)", "program": "our DFT code", "known_error": "In our tests on 74 crystals, none a known magnet or with a U, 83 quadrupole couplings lay typically 10% from the measured ones, but small ones can be far off, and in four salts with nearly degenerate d orbitals Fe's Mössbauer splittings were mostly 1.6 to 3 times too large."}, "notes": ["The gradients are for atoms at rest. Vzz is the tensor's principal value of largest size. A coupling is the size of eQVzz/h, for the isotope's tabulated quadrupole moment Q (Stone, IAEA, INDC(NDS)-0833, 2021).", "The gradient at Ni is less sure than the known error says. In our repeats of gradients over 0.3 × 10²¹ V/m² that passed our other checks, our DFT code's and VASP's sizes differed by over a quarter at 17 of 48 sites of Ni and 12 of 44 of Ir, against 4% of all others.", "The gradients are those of the magnetic state, whose order, uneven filling of the orbitals or slight distortion can give a site a gradient or an asymmetry that the structure's symmetry forbids. Where it makes a site's atoms differ, the largest is given. An NQR line leaves out the hyperfine field of that order, which would split it.", "The remaining notes are on the crystal's structure and ground state.", "In our tests on oxides, the gap in r²SCAN with a U missed measured ones by 0.5 eV on average, and was about as often too wide as too narrow.", "r²SCAN+U can choose the wrong magnetic order, or give one to a crystal that really has none.", "With a U, an order of the d orbitals can distort a crystal far more than it really does."], "caution": "The crystal's structure or ground state is in some doubt; see the notes after the results.", "values": {"sites": {"Li": {"Vzz_1e21_V_per_m2": -0.054, "asymmetry": 0.06, "Vzz_axis": "at 78° to its shortest bond (to O)", "isotope": "7Li", "quadrupole_coupling_size_MHz": 0.052, "highest_NQR_line_MHz": 0.026}, "Ni": {"Vzz_1e21_V_per_m2": -4.93, "asymmetry": 0.22, "isotope": "61Ni", "quadrupole_coupling_size_MHz": 19.3, "highest_NQR_line_MHz": 9.74}, "O": {"Vzz_1e21_V_per_m2": -6.08, "asymmetry": 0.22, "isotope": "17O", "quadrupole_coupling_size_MHz": 3.76, "highest_NQR_line_MHz": 1.12}}}, "structure": {"cell": {"a": 5.126, "b": 2.774, "c": 5.091, "beta": 112.36}, "sites": [["Li", "2a", 0, 0, 0], ["Ni", "2d", 0, 0.5, 0.5], ["O", "4i", 0.2259, 0, 0.7264]], "relaxed_in": "r²SCAN+U (U = 2.4 eV on Ni)", "starting_structure": "a calculated one from the Materials Project"}, "ground_state": {"method": "r²SCAN+U", "program": "our DFT code", "energy_above_hull_meV_per_atom": 6, "magnetic_order": "antiferromagnetic"}, "notes_on_the_results": {"notes": ["The remaining notes are on the crystal's structure and ground state.", "The crystal's relaxation began in space group R-3m with 4 atoms in the primitive cell, and didn't keep that symmetry.", "The electrons with a U may settle in several states, and this is the lowest that a search found in this cell."]}, "run_times": {"this_property": ["Our DFT code, r²SCAN+U single point with electric field gradients (8 atoms, 588 k-points, spin-polarised): 16 s on 16 vCPUs (AMD EPYC)."]}}